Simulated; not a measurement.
{"formula": "Mo2O3", "space_group": "R-3c", "property": "lattice thermal conductivity", "of": {"temperature_K": 600}, "method": {"name": "the phonons' Boltzmann equation with three-phonon, four-phonon and isotope scattering but none by spins, and wave-like tunnelling between branches, on forces from r²SCAN+U", "program": "The DFT code, phono3py 4.13 and FourPhonon 1.3, with our own scripts for the force constants", "known_error": "In our test of r²SCAN near 300 K on 44 crystals that are bonded in three dimensions, it lay typically 13% above single crystals' measured values and 50% above polycrystals', and one in ten was off by a factor of 2. None of those was a metal or a magnet, or held hydrogen."}, "notes": ["The conductivity is a mean over directions, for the perfect lattice as it is at 0 K, whether or not that survives to this temperature.", "The force constants were fitted to the forces in 96 randomly displaced supercells, with Born charges found by perturbation theory with PBEsol+U, on the crystal as relaxed in that, with a U of 4.38 eV on Mo.", "The forces are those of the antiferromagnetic state that was calculated, at 0 K. Heat that the spins carry is left out, and so is their scattering of phonons. That scattering would lower the lattice's part, above all where the spins are disordered. In our test at 300 K, MnF₂, MnO and MnTe, and NiO and Fe₂O₃ with a U, came out at 0.7 to 1.4 times their measured conductivities, but Cr₂O₃ at 3.4 times.", "The strongest bonds set the cubic forces' share, which says little of a loosely held atom.", "The carriers' medians are weighted by the heat that each mode carries, and that of the free path needn't be the product of the other two. These medians follow whichever modes still carry the heat, so more scattering can raise them.", "Branches are counted from the lowest at each wavevector.", "The phonons' mesh has 1,089 wavevectors, and a listed mode's share of the heat is that of all its equivalent wavevectors together. The modes nearest Γ also stand for the longer waves that the mesh misses, so their shares, and those of the lowest frequencies, depend on the mesh.", "Tunnelling between branches is in the conductivity, and is left out of the shares of the heat and of the medians.", "The grains' walls are taken to scatter every phonon. The values by axis within one grain have the bulk crystal's tunnelling.", "The heat capacity and the diffusivity too are the vibrations' alone.", "Wavevectors q are in the reciprocal axes of the conventional cell.", "The remaining notes are on the crystal's structure and ground state.", "The gap in r²SCAN+U may be too narrow, but a U on Mo or W can also open a gap in a crystal that is really a metal.", "r²SCAN+U can choose the wrong magnetic order, or give one to a crystal that really has none."], "caution": "The crystal's structure or ground state is in some doubt; see the notes after the results.", "structure": {"cell": {"a": 5.293, "c": 14.885}, "sites": [["Mo", "12c", 0, 0, 0.1546], ["O", "18e", 0.3099, 0, 0.25]], "relaxed_in": "r²SCAN+U (U = 2.7 eV on Mo)", "starting_structure": "a calculated one from the Open Quantum Materials Database"}, "values": {"conductivity_W_per_m_K": 13, "conductivity_by_axis_W_per_m_K": {"a": 11, "b": 11, "c": 18}, "isotopically_pure_conductivity_W_per_m_K": 13, "conductivity_in_100_nm_grains_W_per_m_K": 8.4, "conductivity_by_axis_within_one_100_nm_grain_W_per_m_K": {"a": 7.0, "b": 7.0, "c": 11}, "frequency_below_which_heat_is_carried_in_100_nm_grains_cm-1": {"50%": 98, "90%": 217}, "percent_of_heat_by_the_lowest_three_branches_in_100_nm_grains": 72, "lattice_thermal_diffusivity_mm2_per_s": 4.1, "isochoric_heat_capacity_MJ_per_m3_K": 3.2, "heat_carriers": {"median_free_path_nm": 41, "median_speed_km_per_s": 3.6, "median_lifetime_ps": 10, "percent_of_heat_capacity_that_carries_half_the_heat": 1.3}, "frequency_below_which_heat_is_carried_cm-1": {"50%": 73, "90%": 188}, "percent_of_heat_by_frequency_cm-1": {"0 to 25": 6, "25 to 50": 26, "50 to 75": 20, "75 to 100": 14, "100 to 125": 10, "125 to 150": 8, "150 to 175": 5, "175 to 200": 4, "200 to 225": 2, "225 to 250": 2, "over 250": 4}, "percent_of_heat_by_branch": {"1": 33, "2": 24, "3": 24, "4": 3, "5": 2, "6": 1, "7 to 30": 12}, "modes_that_carry_the_most_heat": [{"branch": 3, "at": "q = (1/11, 0, 0)", "equivalent_wavevectors": 6, "frequency_cm-1": 41, "speed_km_per_s": 6.4, "lifetime_ps": 49, "percent_of_heat": 4.9}, {"branch": 2, "at": "q = (1/11, 0, 0)", "equivalent_wavevectors": 6, "frequency_cm-1": 27, "speed_km_per_s": 4.5, "lifetime_ps": 64, "percent_of_heat": 3.2}, {"branch": 1, "at": "q = (1/11, 0, 0)", "equivalent_wavevectors": 6, "frequency_cm-1": 18, "speed_km_per_s": 3.1, "lifetime_ps": 120, "percent_of_heat": 2.9}, {"branch": 3, "at": "q = (0, 0, 1/3)", "equivalent_wavevectors": 2, "frequency_cm-1": 46, "speed_km_per_s": 6.2, "lifetime_ps": 67, "percent_of_heat": 2.8}, {"branch": 3, "at": "q = (1/11, 0, 1/3)", "equivalent_wavevectors": 6, "frequency_cm-1": 68, "speed_km_per_s": 6.7, "lifetime_ps": 19, "percent_of_heat": 2.0}, {"branch": 1, "at": "q = (1/11, 1/11, 1/3)", "equivalent_wavevectors": 12, "frequency_cm-1": 35, "speed_km_per_s": 3.9, "lifetime_ps": 34, "percent_of_heat": 2.0}, {"branch": 1, "at": "q = (0, 1/11, 1/3)", "equivalent_wavevectors": 6, "frequency_cm-1": 24, "speed_km_per_s": 3.2, "lifetime_ps": 71, "percent_of_heat": 1.8}, {"branch": 2, "at": "q = (1/11, 1/11, 1/3)", "equivalent_wavevectors": 12, "frequency_cm-1": 44, "speed_km_per_s": 4.1, "lifetime_ps": 26, "percent_of_heat": 1.7}], "heat_capacity_weighted_anharmonic_linewidth_percent_of_frequency": 1.9, "cubic_forces_at_classical_thermal_displacements_percent_of_harmonic": 22, "four_phonon_percent_of_heat_carrying_phonons_scattering": 5, "tunnelling_percent_of_conductivity": 3}, "ground_state": {"method": "r²SCAN+U", "program": "dft", "energy_above_hull_meV_per_atom": 0, "magnetic_order": "antiferromagnetic"}, "notes_on_the_results": {"notes": ["The conductivity would be 5% higher without four-phonon scattering, and unchanged in the relaxation-time approximation.", "Our own correction for the longest sound waves, which phono3py's mesh samples poorly, gives 11% of the conductivity.", "Tunnelling isn't calculated again for the mean values without four-phonon scattering, with one isotope of each element and in grains, but is held at 0.39 W/(m K).", "By the fitted force constants, the lowest optical mode at Γ is 180 cm⁻¹, moving the atoms mostly perpendicular to c, with 88% of its kinetic energy on Mo and 12% on O; and the lowest mode of the waves that double the cell, at q = (0, 1/2, 1), is 83 cm⁻¹, with 81% of its kinetic energy on Mo and 19% on O.", "A separate calculation of its harmonic spectrum, by frozen waves, found no imaginary mode at its own wavevectors.", "The remaining notes are on the crystal's structure and ground state.", "The crystal's relaxation moved far from the starting structure.", "The lowest calculated mixture of competing phases rests on the fitted energy of Mo, with which that metal's compounds are usually off by 0.1 eV for each of its atoms, and seldom by over 0.3. Alloys and other metal-rich compounds of Mo are left out in r²SCAN+U, and one of them might lower the mixture.", "A U works against bonds between atoms of Mo or W, and favours moments in their place: in our tests with r²SCAN, it removed the pairs of MoO₂'s measured structure, and took the real La₂Mo₂O₇ from 9 to 67 meV per atom above the hull. Here such atoms have moments and lie near enough to bond, so those moments, the structure and any gap may be false, and the crystal may seem more stable than it is."]}, "run_times": {"this_property": ["Drawing of randomly displaced supercells: 1 s on 4 vCPUs (AMD EPYC).", "r²SCAN+U single point, 19 runs (spin-polarised): from 9 s (40 atoms, 9 k-points) to 27 s (50 atoms, 9 k-points) on 16 vCPUs, summing to 4.9 min.", "r²SCAN+U single point, 81 runs (spin-polarised): from 12 s (30 atoms, 9 k-points) to 2.0 min (40 atoms, 12 k-points) on 4 vCPUs, summing to 59 min.", "PBEsol+U single point, 2 runs (10 atoms, spin-polarised): 4 s (108 k-points) and 9 s (7×7×7 k-mesh) on 4 vCPUs.", "PBEsol+U relaxation (10 atoms, 108 k-points, spin-polarised, 7 steps): 11 s on 16 vCPUs (AMD EPYC).", "PBEsol+U single point with band energies, 3 runs (10 atoms, 7×7×7 k-mesh, spin-polarised): from 23 s (bands at 67 k-points) to 25 s (bands at 11 k-points) on 4 vCPUs (Intel Xeon), summing to 71 s.", "PBEsol+U DFPT permittivity and Born charges with their ground state (10 atoms, 108 k-points, 144-point k-mesh for the field's response in a reduced basis, 384-point k-mesh for the sum of the electric susceptibility, spin-polarised): 3.9 min on 4 vCPUs (Intel Xeon Platinum 8488C).", "phono3py and FourPhonon, phonon Boltzmann transport with three-phonon scattering and randomly sampled four-phonon processes, after a fit of force constants to given forces (10 atoms, 1,089 three-phonon q-points): 4.0 min on 16 vCPUs (AMD EPYC).", "Together these used 6.7 vCPU-hours."]}}